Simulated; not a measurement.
{"case": "La in place of Ti at the interface of C49-TiSi₂(131) on Si(111)", "method": "The results below are calculated by density functional theory, and not measured. Each follows the name of its functional. The learned potential PET-MAD relaxed 237 starting structures. From its lowest, undistorted sites and displacements of the best, r²SCAN in our DFT code (PAW, 500 eV, Gaussian smearing of 0.1 eV) relaxed 18 to 0.02 eV/Å on a shifted 3×2 k-mesh, and gave the listed sites' values on 6×4. The slab has a dipole correction. Its two ends are held, at the distance that PET-MAD's relaxation or else the clean cell gave, unless r²SCAN's stress across it was over 0.3 GPa and so reset that. HSE06, also in our DFT code, ran on the whole cell at r²SCAN's structures. Its value is its difference from r²SCAN on 4×3, added to r²SCAN's. Taking that on 3×2 instead moves the energies and shifts that are given by up to 0.01 eV. For 2 of HSE06's sites our DFT code warned that a state with a gap or unpaired electrons might lie lower, which wasn't pursued. Band edges are the bulk crystal's in the same functional, placed in the cell by the potential at its atoms. For the lower density, only each region's lowest site, and any undistorted rival of a distorted one, were relaxed again by r²SCAN in a wider cell, with spin where they had it and values on 3×3. The meshes leave a change of under about 0.03 eV between the densities unresolved. A site has spin only where a moment is given. Nothing has spin–orbit coupling.", "check_against_measurements": "This method failed its check against measurements: r²SCAN missed 14 segregation and partition energies at silicides and germanides by 0.46 eV (root mean square), against 0.28 eV for guessing zero, though nearly all of those rest on one study each and about half weren't at equilibrium. Its shifts at the lowest site missed 22 measured changes in the effective barrier, mostly at unknown densities of dopant, by 0.26 eV, against 0.29 eV for guessing no change, and had the right sign for only 11 of the 15 that were 0.1 eV or more. No measurement tested the segregation energy from the semiconductor's interior, which site is lowest, the barriers themselves, or any value in HSE06 or at the lower density.", "numerical_checks": "In 24 cases at contacts, r²SCAN single points in VASP came within 0.08 eV of our DFT code's for one segregation energy each and any shift, and a finer k-mesh moved those by up to 0.04 eV. A longer search found no lower site for that energy but for a form of Se in Si that only a dense sheet can take. A slab thinner by a fifth moved four dopants' energies at one contact by up to 0.07 eV from the semiconductor's interior and 0.13 eV from the metal's.", "limits": "This is one ordered interface at 0 K, with one dopant atom in each cell. It has no steps, dislocations, vacancies, clusters or second phases, which can dominate a real sample, and nothing tests whether so much of the dopant would dissolve.", "interface": "Calculated figures here are r²SCAN's, unless another method is named. C49-TiSi₂ (space group Cmcm, with a = 3.53, b = 13.52 and c = 3.57 Å before straining) is laid with its (131) face on Si(111), and its [1 −1 2] direction along the semiconductor's [1 0 −1]. The semiconductor has r²SCAN's own lattice, and the contact is strained to fit it, by −1.8% along that direction and +1.1% across it, with a shear strain of 1.5%. This orientation was picked because it fits a small cell, and needn't be the one in which a real film grows. The Si ends in a plane of 6 Si. The next plane has 8 Si and 4 Ti, and the one over it 8 Si and 4 Ti. The bonds from the semiconductor to the contact, up to 1.2 times the sum of the covalent radii, are 4 Si–Ti of 2.55 to 3.00 Å and 4 Si–Si of 2.40 to 2.53 Å. The slab has 29 Å of the semiconductor under 16 Å of the contact. The contact's far face is held on the strained crystal's sites, and is bare. Hydrogen closes every bond of the semiconductor's far face. The learned potential PET-MAD searched over where each crystal ends and how the two lie, with single atoms of Ti and Si added or removed, and r²SCAN relaxed 10 of its lowest structures. The lowest of those was taken. Short anneals with that potential then found no lower arrangement of the same atoms. The search may have missed a lower structure, and kept only abrupt ones, so any mixing or further reaction of the two crystals is left out. The structure wasn't compared with a measured one.", "definitions": "The segregation energy is that of the cell with La on the lowest site found at the interface, less that with it on the lowest found in one side's interior, both in place of Ti. It is negative where the dopant prefers the interface, which reaches from about 3.2 Å under the boundary to 4.5 Å over it. The boundary is the height at which Si, below, meets C49-TiSi₂. The energies in sites count from that lowest site at the interface. Every cell is neutral and has one dopant, so in an interior too the dopants form a sheet. Its carriers can pass to the other side, 1 to 2 nm away, so that reference isn't a bulk crystal's at a set Fermi level. The shift is the doped cell's barrier for electrons less the clean cell's, from the electrostatic potential at the deep atoms of each side, so that it includes any band bending in the first 1 to 2 nm. The barrier for holes changes by as much the other way. A barrier lies between the Fermi level and a band edge of bulk Si, and is negative where the Fermi level is in that band. La was also tried in place of Si or as an interstitial, with DFT only where the potential put that near the lowest. Sites that replace different atoms are compared at the chemical potentials that the crystals Si and TiSi₂ set.", "dopant_density_in_1e14_per_cm2": 1.3, "segregation_energy_eV": {"from the interior of C49-TiSi₂": {"r2SCAN": -3.45, "HSE06": -3.3}}, "electron_barrier_shift_eV": {"r2SCAN": -0.11, "HSE06": -0.14}, "lowest_site_at_the_interface": {"relaxed_in": "r2SCAN", "place": "the first atomic layer of C49-TiSi₂", "sort": "in place of Ti", "height_over_the_boundary_A": 0.6, "neighbours": "13 Si at 2.88 to 3.77 Å and 4 Ti at 3.66 to 3.90 Å", "replaces_atom": 128, "moved_off_that_site_A": 0.7, "largest_move_of_another_atom_A": 0.6}, "barriers_eV": {"r2SCAN": {"clean": {"for electrons": 0.68, "for holes": 0.1}, "doped": {"for electrons": 0.57, "for holes": 0.21}}, "HSE06": {"clean": {"for electrons": 0.89, "for holes": 0.26}, "doped": {"for electrons": 0.75, "for holes": 0.4}}}, "at_a_lower_density_in_r2SCAN": {"dopant_density_in_1e14_per_cm2": 0.65, "segregation_energy_eV": {"from the interior of C49-TiSi₂": -3.56}, "electron_barrier_shift_eV": -0.05, "neighbours_at_the_interface": "13 Si at 2.89 to 3.79 Å and 4 Ti at 3.75 to 3.85 Å"}, "sites": [{"relaxed_in": "r2SCAN", "place": "the first atomic layer of C49-TiSi₂", "sort": "in place of Ti", "height_over_the_boundary_A": 0.4, "neighbours": "14 Si at 2.88 to 4.05 Å and 4 Ti at 3.44 to 4.09 Å", "replaces_atom": 146, "moved_off_that_site_A": 0.9, "largest_move_of_another_atom_A": 1.2, "counts_as_the_interface": true, "energy_eV": {"r2SCAN": 0.81}, "electron_barrier_shift_eV": {"r2SCAN": -0.13}}, {"relaxed_in": "r2SCAN", "place": "the first atomic layer of C49-TiSi₂", "sort": "in place of Ti", "height_over_the_boundary_A": 0.6, "neighbours": "13 Si at 2.80 to 3.92 Å and 4 Ti at 3.54 to 3.99 Å", "replaces_atom": 146, "moved_off_that_site_A": 0.8, "counts_as_the_interface": true, "energy_eV": {"r2SCAN": 0.91}, "electron_barrier_shift_eV": {"r2SCAN": -0.08}}, {"relaxed_in": "r2SCAN", "place": "the first atomic layer of C49-TiSi₂", "sort": "in place of Ti", "height_over_the_boundary_A": 0.6, "neighbours": "13 Si at 2.88 to 3.77 Å and 4 Ti at 3.66 to 3.90 Å", "replaces_atom": 128, "moved_off_that_site_A": 0.7, "largest_move_of_another_atom_A": 0.6, "counts_as_the_interface": true, "energy_eV": {"r2SCAN": 0.0, "HSE06": 0.0}, "electron_barrier_shift_eV": {"r2SCAN": -0.11, "HSE06": -0.14}}, {"relaxed_in": "r2SCAN", "place": "the first atomic layer of C49-TiSi₂", "sort": "in place of Ti", "height_over_the_boundary_A": 0.7, "neighbours": "14 Si at 2.86 to 3.92 Å and 3 Ti at 3.29 to 4.02 Å", "replaces_atom": 127, "moved_off_that_site_A": 0.8, "counts_as_the_interface": true, "energy_eV": {"r2SCAN": 0.61}, "electron_barrier_shift_eV": {"r2SCAN": -0.18}}, {"relaxed_in": "r2SCAN", "place": "the interior of C49-TiSi₂", "sort": "in place of Ti", "height_over_the_boundary_A": 7.9, "neighbours": "10 Si at 2.73 to 2.96 Å and 6 Ti at 3.23 to 3.62 Å", "replaces_atom": 163, "counts_as_the_interface": false, "energy_eV": {"r2SCAN": 3.45, "HSE06": 3.3}}], "change_in_an_electrons_potential_energy": {"about": "In r²SCAN, with the dopant on that lowest site: the median over the other atoms in slices of 4 Å, against the deep atoms of Si.", "height_over_the_boundary_A": [-30, -26, -21, -17, -14, -10, -6, -2, 2, 7, 10, 13, 17], "eV": [0.0, 0.0, 0.0, 0.0, 0.0, -0.01, -0.01, 0.02, 0.11, 0.11, 0.11, 0.11, 0.11]}, "structures": {"about": "Cartesian positions in Å, both relaxed in r²SCAN. The doped one has the lowest site at the interface, and began from PET-MAD's relaxed structure. Atoms count from 1.", "cell": [[-7.6993, 0.0, 0.0], [1.9248, -10.0016, 0.0], [0.0, 0.0, 61.5552]], "boundary_z": 38.29, "held_atoms": [1, 2, 8, 9, 15, 16, 22, 23, 29, 30, 36, 37, 43, 44, 45, 46, 47, 48, 187, 188, 189, 190, 191, 192, 217, 218, 219, 220, 221, 222], "clean": ["Si -0.001 -6.665 7.995", "Si -5.775 -5.553 8.755", "Si -5.774 -5.554 11.109", "Si -3.849 -4.443 11.895", "Si -3.848 -4.443 14.252", "Si -1.923 -3.332 15.037", "Si -1.922 -3.332 17.394", "Si -1.926 -3.331 7.995", "Si -0.001 -2.219 8.755", "Si 0.000 -2.220 11.109", "Si -5.774 -1.109 11.895", "Si -5.773 -1.109 14.251", "Si -1.923 -10.000 15.037", "Si -1.922 -10.000 17.394", "Si -3.851 -6.665 7.995", "Si -1.926 -5.553 8.755", "Si -1.924 -5.554 11.109", "Si 0.000 -4.443 11.895", "Si 0.002 -4.443 14.251", "Si -5.773 -3.332 15.037", "Si -5.772 -3.332 17.393", "Si -5.775 -3.331 7.995", "Si -3.851 -2.219 8.755", "Si -3.849 -2.220 11.109", "Si -1.924 -1.109 11.896", "Si -1.923 -1.109 14.252", "Si 1.927 -10.000 15.038", "Si 1.928 -10.000 17.395", "Si 1.924 -9.998 7.995", "Si -3.851 -8.887 8.755", "Si -3.849 -8.888 11.109", "Si -1.924 -7.777 11.895", "Si -1.923 -7.777 14.251", "Si 0.002 -6.666 15.036", "Si 0.003 -6.666 17.393", "Si -1.926 -9.999 7.995", "Si -0.001 -8.887 8.755", "Si 0.000 -8.888 11.109", "Si -5.774 -7.777 11.895", "Si -5.773 -7.777 14.251", "Si -3.848 -6.666 15.037", "Si -3.846 -6.667 17.394", "H -0.001 -6.665 6.500", "H -1.926 -3.330 6.500", "H -3.851 -6.664 6.500", "H -5.775 -3.331 6.500", "H 1.924 -9.999 6.500", "H -1.926 -9.999 6.500", "Si 0.003 -2.222 18.180", "Si 0.004 -2.222 20.537", "Si -5.770 -1.111 21.324", "Si -5.769 -1.111 23.682", "Si -1.919 -10.001 24.466", "Si -1.918 -10.001 26.824", "Si 0.006 -8.893 27.618", "Si 0.006 -8.895 29.979", "Si -5.766 -7.783 30.764", "Si 0.003 -8.889 18.179", "Si 0.004 -8.889 20.536", "Si -5.770 -7.778 21.322", "Si -5.769 -7.778 23.679", "Si -3.845 -6.667 24.466", "Si -3.845 -6.666 26.824", "Si -1.918 -5.554 27.604", "Si -1.917 -5.554 29.959", "Si 0.003 -4.439 30.752", "Si -3.847 -2.221 18.179", "Si -3.846 -2.222 20.535", "Si -1.921 -1.110 21.320", "Si -1.921 -1.111 23.676", "Si 1.928 -10.001 24.462", "Si 0.002 0.000 26.818", "Si -3.848 -8.892 27.601", "Si -3.850 -8.894 29.955", "Si -1.931 -7.778 30.735", "Si -3.846 -8.889 18.181", "Si -3.845 -8.889 20.538", "Si -1.920 -7.778 21.325", "Si -1.919 -7.777 23.683", "Si 0.008 -6.668 24.471", "Si 0.010 -6.669 26.831", "Si -5.766 -5.555 27.622", "Si -5.763 -5.555 29.986", "Si -3.830 -4.438 30.761", "Si -5.772 -5.556 18.177", "Si -5.770 -5.556 20.534", "Si -3.846 -4.445 21.318", "Si -3.845 -4.446 23.674", "Si -1.920 -3.335 24.456", "Si -1.918 -3.336 26.809", "Si 0.006 -2.226 27.592", "Si 0.007 -2.228 29.944", "Si -5.767 -1.122 30.720", "Si -1.921 -5.556 18.179", "Si -1.920 -5.556 20.536", "Si 0.005 -4.446 21.322", "Si 0.007 -4.447 23.679", "Si -5.767 -3.336 24.465", "Si -5.764 -3.336 26.822", "Si -3.837 -2.224 27.603", "Si -3.831 -2.224 29.959", "Si -1.905 -1.123 30.758", "Si -5.770 -7.788 33.127", "Si -3.854 -6.652 33.906", "Si -3.903 -6.689 36.279", "Si -1.950 -5.575 37.093", "Si 0.007 -4.444 33.115", "Si -5.755 -3.335 33.877", "Si -5.786 -3.346 36.238", "Si -3.890 -2.171 37.053", "Si -1.944 -7.780 33.085", "Si -0.020 -6.675 33.853", "Si -0.060 -6.722 36.193", "Si -5.875 -5.585 37.029", "Si -3.820 -4.435 33.125", "Si -1.897 -3.330 33.957", "Si -1.914 -3.309 36.369", "Si 0.056 -2.227 37.164", "Si -5.761 -1.123 33.068", "Si -3.840 -0.012 33.831", "Si -1.936 -9.962 36.165", "Si 0.005 -8.922 37.032", "Si -1.889 -1.117 33.121", "Si -7.656 -0.017 33.910", "Si -5.737 -10.000 36.276", "Si -3.818 -8.893 37.139", "Ti -4.142 -3.458 39.735", "Ti -1.058 -4.261 39.444", "Si -1.122 -6.907 39.541", "Si -4.159 -0.917 39.177", "Si -7.187 -0.156 39.555", "Si -5.681 -7.701 39.475", "Ti -3.443 -0.877 41.830", "Ti -0.305 -1.618 41.628", "Si -0.267 -4.184 41.858", "Si -1.468 -8.237 41.564", "Si -4.550 -7.464 41.687", "Si -5.000 -4.961 41.648", "Ti -0.816 -8.171 44.042", "Ti -5.354 -8.921 43.821", "Si -7.282 -1.511 44.077", "Si -0.793 -5.581 43.731", "Si -3.837 -4.792 43.884", "Si -4.284 -2.286 43.886", "Ti -3.200 -8.528 39.697", "Ti -0.054 -9.269 39.560", "Si -1.963 -1.842 39.566", "Si -3.261 -5.883 39.238", "Si -6.224 -5.092 39.356", "Si -6.692 -2.617 39.425", "Ti -2.472 -5.838 41.818", "Ti 0.650 -6.588 41.524", "Si 0.732 -9.174 41.886", "Si -2.423 -3.238 41.534", "Si -5.503 -2.484 41.699", "Si -4.032 -9.973 41.696", "Ti -1.771 -3.172 44.031", "Ti -6.324 -3.931 43.807", "Si -6.328 -6.514 44.047", "Si -1.753 -0.569 43.748", "Si -2.860 -9.793 43.906", "Si -3.324 -7.278 43.886", "Ti -0.106 -5.492 46.222", "Ti -4.654 -6.237 45.981", "Si -4.651 -8.826 46.272", "Si -0.095 -2.902 45.944", "Si -3.111 -2.116 46.107", "Si -1.643 -9.608 46.103", "Ti -7.094 -2.808 48.412", "Ti -3.942 -3.558 48.177", "Si -3.953 -6.146 48.459", "Si -7.087 -0.218 48.140", "Si -0.476 -9.437 48.313", "Si -0.933 -6.926 48.299", "Ti -6.388 -0.124 50.606", "Ti -3.233 -0.875 50.372", "Si -3.256 -3.481 50.661", "Si -4.458 -7.541 50.327", "Si 0.238 -6.755 50.512", "Si -0.220 -4.249 50.505", "Ti -3.743 -7.435 52.744", "Ti -0.620 -8.188 52.558", "Si -2.566 -0.768 52.875", "Si -3.807 -4.862 52.582", "Si -6.751 -4.078 52.733", "Si -7.208 -1.564 52.727", "Ti -3.010 -4.772 55.021", "Ti 0.145 -5.531 54.774", "Si 0.137 -8.117 55.055", "Si -3.002 -2.185 54.740", "Si -6.012 -1.404 54.901", "Si -4.552 -8.899 54.894", "Ti -1.063 -0.485 46.234", "Ti -5.611 -1.239 45.992", "Si -5.621 -3.829 46.265", "Si 0.877 -7.897 45.940", "Si -2.152 -7.116 46.106", "Si -2.609 -4.609 46.092", "Ti -6.131 -7.806 48.413", "Ti -2.978 -8.558 48.180", "Si -4.915 -1.146 48.461", "Si -6.128 -5.220 48.137", "Si -1.442 -4.439 48.309", "Si -1.895 -1.930 48.301", "Ti -5.425 -5.124 50.606", "Ti -2.271 -5.876 50.370", "Si -2.294 -8.483 50.660", "Si -5.421 -2.540 50.328", "Si -0.726 -1.754 50.511", "Si 0.745 -9.249 50.508", "Ti -4.705 -2.434 52.746", "Ti -1.583 -3.188 52.560", "Si -1.603 -5.770 52.873", "Si -2.844 -9.862 52.582", "Si -5.788 -9.079 52.732", "Si -6.245 -6.565 52.726", "Ti -2.047 -9.773 55.021", "Ti -0.817 -0.530 54.774", "Si -0.825 -3.116 55.055", "Si -2.040 -7.186 54.740", "Si -5.050 -6.405 54.901", "Si -5.515 -3.898 54.894"], "doped": ["Si -0.001 -6.665 7.814", "Si -5.775 -5.553 8.574", "Si -5.802 -5.542 10.929", "Si -3.880 -4.430 11.716", "Si -3.902 -4.421 14.073", "Si -1.980 -3.309 14.859", "Si -2.002 -3.300 17.216", "Si -1.926 -3.331 7.814", "Si -0.001 -2.219 8.574", "Si -0.028 -2.208 10.929", "Si -5.805 -1.096 11.716", "Si -5.827 -1.087 14.073", "Si -1.980 -9.977 14.859", "Si -2.002 -9.967 17.217", "Si -3.851 -6.665 7.814", "Si -1.926 -5.553 8.574", "Si -1.952 -5.542 10.929", "Si -0.031 -4.430 11.716", "Si -0.052 -4.421 14.073", "Si -5.830 -3.309 14.859", "Si -5.852 -3.300 17.216", "Si -5.775 -3.331 7.814", "Si -3.851 -2.219 8.574", "Si -3.877 -2.208 10.929", "Si -1.956 -1.096 11.716", "Si -1.977 -1.087 14.073", "Si 1.869 -9.977 14.860", "Si 1.848 -9.967 17.218", "Si 1.924 -9.998 7.814", "Si -3.851 -8.887 8.573", "Si -3.877 -8.876 10.928", "Si -1.956 -7.764 11.716", "Si -1.977 -7.755 14.073", "Si -0.055 -6.643 14.859", "Si -0.077 -6.634 17.216", "Si -1.926 -9.999 7.814", "Si -0.001 -8.887 8.574", "Si -0.028 -8.876 10.929", "Si -5.805 -7.764 11.716", "Si -5.827 -7.755 14.073", "Si -3.905 -6.643 14.859", "Si -3.927 -6.634 17.217", "H -0.001 -6.665 6.319", "H -1.926 -3.330 6.319", "H -3.851 -6.664 6.319", "H -5.775 -3.331 6.319", "H 1.924 -9.999 6.319", "H -1.926 -9.999 6.319", "Si -0.081 -2.188 18.003", "Si -0.103 -2.179 20.360", "Si -5.881 -1.067 21.146", "Si -5.903 -1.059 23.503", "Si -2.059 -9.947 24.289", "Si -2.084 -9.939 26.645", "Si -0.160 -8.831 27.427", "Si -0.189 -8.828 29.781", "Si -5.981 -7.709 30.569", "Si -0.081 -8.855 18.004", "Si -0.103 -8.846 20.362", "Si -5.880 -7.734 21.148", "Si -5.902 -7.725 23.507", "Si -3.981 -6.612 24.295", "Si -4.003 -6.603 26.655", "Si -2.080 -5.487 27.434", "Si -2.101 -5.476 29.790", "Si -0.183 -4.370 30.596", "Si -3.930 -2.188 18.003", "Si -3.952 -2.179 20.360", "Si -2.031 -1.066 21.146", "Si -2.054 -1.057 23.503", "Si 1.794 -9.948 24.290", "Si -0.154 0.061 26.647", "Si -4.011 -8.826 27.438", "Si -4.039 -8.818 29.797", "Si -2.111 -7.700 30.558", "Si -3.930 -8.855 18.004", "Si -3.952 -8.846 20.362", "Si -2.030 -7.733 21.149", "Si -2.052 -7.724 23.508", "Si -0.129 -6.612 24.296", "Si -0.150 -6.603 26.655", "Si -5.929 -5.488 27.447", "Si -5.951 -5.478 29.810", "Si -4.022 -4.359 30.589", "Si -5.855 -5.522 18.002", "Si -5.876 -5.513 20.360", "Si -3.955 -4.401 21.146", "Si -3.976 -4.392 23.504", "Si -2.055 -3.279 24.286", "Si -2.075 -3.269 26.642", "Si -0.153 -2.162 27.431", "Si -0.172 -2.155 29.788", "Si -5.951 -1.044 30.571", "Si -2.005 -5.522 18.003", "Si -2.027 -5.513 20.361", "Si -0.105 -4.401 21.147", "Si -0.125 -4.392 23.505", "Si -5.903 -3.280 24.292", "Si -5.922 -3.271 26.650", "Si -3.999 -2.157 27.434", "Si -4.015 -2.144 29.793", "Si -2.089 -1.044 30.590", "Si -6.027 -7.709 32.923", "Si -4.099 -6.594 33.639", "Si -4.229 -6.691 35.966", "Si -2.406 -5.521 36.777", "Si -0.200 -4.364 32.963", "Si -5.973 -3.247 33.732", "Si -6.013 -3.228 36.098", "Si -4.090 -2.058 36.856", "Si -2.143 -7.695 32.907", "Si -0.247 -6.583 33.752", "Si -0.352 -6.641 36.133", "Si -6.083 -5.505 36.837", "Si -4.040 -4.346 32.954", "Si -2.110 -3.239 33.776", "Si -2.135 -3.186 36.163", "Si -0.134 -2.007 36.999", "Si -5.961 -1.030 32.924", "Si -4.037 0.088 33.677", "Si -2.124 -9.848 36.011", "Si -0.210 -8.844 36.989", "Si -2.091 -1.022 32.955", "Si -7.863 0.086 33.750", "Si -5.939 -9.836 36.119", "Si -3.997 -8.792 37.030", "Ti -4.115 -3.539 39.767", "La -0.670 -4.339 38.825", "Si -1.082 -7.077 39.625", "Si -4.187 -1.013 39.067", "Si -7.169 -0.167 39.511", "Si -5.657 -7.826 39.481", "Ti -3.389 -0.910 41.863", "Ti -0.237 -1.643 41.605", "Si -0.184 -4.231 41.796", "Si -1.462 -8.325 41.564", "Si -4.479 -7.517 41.667", "Si -4.944 -4.992 41.710", "Ti -0.769 -8.198 44.035", "Ti -5.300 -8.948 43.805", "Si -7.233 -1.543 44.069", "Si -0.731 -5.605 43.694", "Si -3.768 -4.825 43.885", "Si -4.222 -2.308 43.907", "Ti -3.186 -8.600 39.612", "Ti -0.039 -9.360 39.541", "Si -2.010 -1.865 39.602", "Si -3.209 -5.996 39.118", "Si -5.699 -5.492 39.244", "Si -6.392 -2.351 39.473", "Ti -2.421 -5.863 41.777", "Ti 0.729 -6.650 41.511", "Si 0.765 -9.220 41.881", "Si -2.351 -3.280 41.525", "Si -5.443 -2.538 41.752", "Si -3.973 -10.005 41.686", "Ti -1.718 -3.196 44.028", "Ti -6.277 -3.964 43.814", "Si -6.279 -6.549 44.036", "Si -1.702 -0.603 43.747", "Si -2.812 -9.819 43.897", "Si -3.269 -7.308 43.874", "Ti -0.066 -5.514 46.214", "Ti -4.610 -6.264 45.971", "Si -4.612 -8.851 46.261", "Si -0.056 -2.924 45.943", "Si -3.064 -2.140 46.109", "Si -1.602 -9.631 46.094", "Ti -7.062 -2.827 48.411", "Ti -3.908 -3.576 48.175", "Si -3.923 -6.165 48.453", "Si -7.054 -0.233 48.135", "Si -0.444 -9.455 48.306", "Si -0.903 -6.943 48.292", "Ti -6.367 -0.135 50.605", "Ti -3.211 -0.888 50.369", "Si -3.235 -3.495 50.660", "Si -4.437 -7.552 50.323", "Si 0.260 -6.768 50.506", "Si -0.200 -4.261 50.503", "Ti -3.733 -7.441 52.742", "Ti -0.607 -8.194 52.556", "Si -2.556 -0.774 52.874", "Si -3.796 -4.869 52.581", "Si -6.739 -4.086 52.730", "Si -7.197 -1.570 52.726", "Ti -3.010 -4.772 55.021", "Ti 0.145 -5.531 54.774", "Si 0.137 -8.117 55.055", "Si -3.002 -2.185 54.740", "Si -6.012 -1.404 54.901", "Si -4.552 -8.899 54.894", "Ti -1.023 -0.507 46.229", "Ti -5.573 -1.266 45.989", "Si -5.579 -3.853 46.265", "Si 0.918 -7.920 45.932", "Si -2.109 -7.139 46.094", "Si -2.563 -4.632 46.090", "Ti -6.101 -7.824 48.407", "Ti -2.946 -8.577 48.174", "Si -4.884 -1.163 48.459", "Si -6.096 -5.239 48.132", "Si -1.409 -4.456 48.304", "Si -1.861 -1.946 48.299", "Ti -5.406 -5.136 50.604", "Ti -2.248 -5.889 50.367", "Si -2.276 -8.495 50.658", "Si -5.398 -2.552 50.327", "Si -0.701 -1.767 50.508", "Si 0.765 -9.260 50.505", "Ti -4.694 -2.440 52.744", "Ti -1.570 -3.195 52.558", "Si -1.593 -5.776 52.872", "Si -2.833 -9.868 52.581", "Si -5.776 -9.085 52.730", "Si -6.235 -6.571 52.724", "Ti -2.047 -9.773 55.021", "Ti -0.817 -0.530 54.774", "Si -0.825 -3.116 55.055", "Si -2.040 -7.186 54.740", "Si -5.050 -6.405 54.901", "Si -5.515 -3.898 54.894"]}, "run_times": ["r²SCAN relaxation in our DFT code, 30 runs (222 to 223 atoms): 232 to 669 s each on 16 vCPUs (AMD EPYC).", "search of the dopant's sites with the learned potential PET-MAD (222 atoms): 1,012 s on 16 vCPUs (AMD EPYC).", "r²SCAN single point in our DFT code, 14 runs (2 to 222 atoms): 3 to 855 s each on 16 vCPUs (AMD EPYC, Intel Xeon).", "HSE06 single point in our DFT code, 3 runs (222 atoms): 510 to 676 s each on 60 vCPUs (Intel Xeon).", "HSE06 single point in our DFT code, 3 runs (222 atoms): 317 to 376 s each on 32 vCPUs (AMD EPYC).", "r²SCAN relaxation in our DFT code, 3 runs (444 atoms): 441 to 676 s each on 32 vCPUs (AMD EPYC).", "r²SCAN single point in our DFT code, 3 runs (444 atoms): 325 to 738 s each on 32 vCPUs (AMD EPYC).", "r²SCAN band edges of a bulk crystal in our DFT code, 2 runs (2 atoms): 5 s each on 16 vCPUs (AMD EPYC).", "HSE06 band edges of a bulk crystal in our DFT code (2 atoms): 7 s on 16 vCPUs (AMD EPYC)."]}